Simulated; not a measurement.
{"formula": "NbAu2", "space_group": "P6/mmm", "property": "relaxed structure and ground state", "method": {"name": "LDA", "program": "dft", "in_general": "The crystal is relaxed with density functional theory in a plane-wave PAW code, using LDA, the local density approximation, with spin. DFT starts from a learned potential's guess (PET-MAD or PET-OMat) where that lies near the starting structure, and from the starting structure too where the guess goes far. A few collinear magnetic orders are tried wherever a moment survives, and the relaxation keeps the starting symmetry unless such an order lowers it. All this is at 0 K, for perfectly ordered crystals, without zero-point energy, spin–orbit coupling, a Hubbard U or long-range dispersion forces.", "caveats": ["Its PAW files were made for PBE, and in tests two programs' LDA formation energies typically differed by 0.01 eV per atom, and by 0.02 in oxides."]}, "values": {"volume_Å3_per_atom": 16.46, "density_g_per_cm3": 16.37, "formation_energy_eV_per_atom": -0.23, "band_gap_eV": 0.0, "magnetic_order": "none"}, "structure": {"cell": {"a": 4.589, "c": 2.708}, "sites": [["Nb", "1a", 0, 0, 0], ["Au", "2d", "1/3", "2/3", 0.5]], "relaxed_in": "LDA", "starting_structure": "a measured one from the Crystallography Open Database", "before_relaxation": {"space_group": "P6/mmm", "cell": {"a": 4.61, "c": 2.72}, "sites": [["Nb", "1a", 0, 0, 0], ["Au", "2d", "1/3", "2/3", 0.5]]}}, "measured": ["Measured at an unlisted temperature: a = 4.610 Å and c = 2.720 Å (Naturwissenschaften 47, 512, 1960; COD 1510446). The relaxed volume is 1.4% smaller."], "notes_on_the_results": {"notes": ["Relaxed NbAu₂: space group P6/mmm, 3 atoms in the primitive cell, 16.46 Å³ per atom, 16.37 g/cm³", "Neighbours: Nb has 2 Nb at 2.71 Å and 12 Au at 2.98 Å. Au has 5 Au (3 at 2.65 and 2 at 2.71 Å) and 6 Nb at 2.98 Å.", "Formation energy: −0.230 eV per atom, from bcc Nb (space group Im-3m) and fcc Au (space group Fm-3m).", "Magnetism: no moments. No lower state came from starting with parallel spins.", "Band gap (LDA): none, so it is a metal. The density of states at the Fermi level, averaged over about 0.1 eV, is 0.28 per eV per atom."]}, "run_times": {"this_calculation": ["LDA single point, 4 runs (3 atoms): from 4 s to 11 s (both of those: 832 k-points, spin-polarised, light settings) on 4 vCPUs, summing to 33 s.", "LDA relaxation, 2 runs (3 atoms, 5 steps): 5 s (896 k-points) and 38 s (5,400 k-points) on 4 vCPUs.", "LDA single point with band energies (3 atoms, 1,215 k-points, bands at 320 k-points): 6 s on 4 vCPUs (AMD EPYC).", "Together these used 5.5 vCPU-minutes."]}}